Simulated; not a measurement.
{"formula": "C18H17ClO2S", "space_group": "P-1", "property": "spin–orbit splittings at the band edges", "method": {"name": "r²SCAN with spin–orbit coupling", "program": "dft", "known_error": "In our tests on 11 semiconductors with no atom heavier than tellurium, r²SCAN's split-off energies were typically 5% under the measured ones (in Carrier and Wei, arXiv:cond-mat/0403409), while its gaps are usually too narrow, and its spin splittings have had only one test against measurement (Sakano et al., arXiv:1205.3005)."}, "notes": ["The bands, and so the gap, were made self-consistent with spin–orbit coupling, with no atom moved.", "The crystal has an inversion, which with time reversal keeps every level twofold, so no band's spins are split.", "Coordinates of k are in the reciprocal axes of the conventional cell.", "The remaining notes are on the crystal's structure and ground state.", "In a crystal of molecules, the gap in r²SCAN+rVV10 was typically 35 to 45% narrower than by G₀W₀ in our tests."], "values": {"r²SCAN_gap_without_the_coupling_eV": 3.36, "r²SCAN_gap_with_the_coupling_eV": 3.36, "valence_top_at": "near k = (0.33, 0.33, 0)", "conduction_bottom_at": "near k = (0.17, −0.29, 0.37)", "valence_spin_splitting_meV": 0, "valence_spin_splitting_coefficient_α_eV_Å": 0, "conduction_spin_splitting_meV": 0, "conduction_spin_splitting_coefficient_α_eV_Å": 0}, "structure": {"cell": {"a": 7.288, "b": 7.879, "c": 14.255, "alpha": 105.66, "beta": 97.39, "gamma": 103.64}, "sites": [["C", "2i", 0.0105, 0.0888, 0.3721], ["C", "2i", 0.0082, 0.3281, 0.1109], ["C", "2i", 0.0602, 0.826, 0.8603], ["C", "2i", 0.0489, 0.0506, 0.137], ["C", "2i", 0.089, 0.3547, 0.5586], ["C", "2i", 0.0923, 0.0617, 0.717], ["C", "2i", 0.0983, 0.7653, 0.4765], ["C", "2i", 0.1271, 0.8949, 0.5684], ["C", "2i", 0.1336, 0.5029, 0.6565], ["C", "2i", 0.1819, 0.358, 0.0788], ["C", "2i", 0.1982, 0.2059, 0.4088], ["C", "2i", 0.2209, 0.0747, 0.1036], ["C", "2i", 0.231, 0.3357, 0.5023], ["C", "2i", 0.2541, 0.753, 0.4185], ["C", "2i", 0.2757, 0.1268, 0.7034], ["C", "2i", 0.285, 0.2299, 0.0751], ["C", "2i", 0.3577, 0.1969, 0.3527], ["C", "2i", 0.4431, 0.2807, 0.7635], ["H", "2i", 0.0714, 0.5713, 0.8856], ["H", "2i", 0.0432, 0.5953, 0.6546], ["H", "2i", 0.1028, 0.4455, 0.7165], ["H", "2i", 0.1956, 0.8488, 0.8353], ["H", "2i", 0.2107, 0.7625, 0.3442], ["H", "2i", 0.2353, 0.4794, 0.0575], ["H", "2i", 0.2841, 0.5848, 0.6757], ["H", "2i", 0.2839, 0.6198, 0.4079], ["H", "2i", 0.3026, 0.9759, 0.1015], ["H", "2i", 0.3403, 0.0574, 0.3053], ["H", "2i", 0.3759, 0.4274, 0.5335], ["H", "2i", 0.3616, 0.2843, 0.3044], ["H", "2i", 0.3877, 0.8608, 0.4557], ["H", "2i", 0.4099, 0.3535, 0.8327], ["H", "2i", 0.4306, 0.7664, 0.2197], ["H", "2i", 0.497, 0.2441, 0.4042], ["H", "2i", 0.4822, 0.3767, 0.7215], ["O", "2i", 0.133, 0.7685, 0.1787], ["O", "2i", 0.2997, 0.0267, 0.6147], ["S", "2i", 0.0369, 0.1569, 0.8321], ["Cl", "2i", 0.4998, 0.7376, 0.9675]], "relaxed_in": "r²SCAN+rVV10", "starting_structure": "a measured one from the Crystallography Open Database"}, "ground_state": {"method": "r²SCAN+rVV10", "program": "dft", "energy_above_hull_meV_per_atom": 189, "magnetic_order": "none"}, "notes_on_the_results": {"notes": ["Without the coupling, neither edge is a threefold level that lies clear of the other bands, so no split-off energy is given."]}, "run_times": {"this_property": ["r²SCAN single point, 2 runs (78 atoms): 18 s (18 k-points) and 18 s (64 k-points) on 16 vCPUs.", "r²SCAN single point with band energies, 2 runs (78 atoms, 18 k-points): 25 s (bands at 76 k-points) and 28 s (bands at 96 k-points) on 16 vCPUs (AMD EPYC).", "r²SCAN+SOC single point with band energies (78 atoms, 18 k-points, with a search for the band edges over many further k-points): 2.1 min on 16 vCPUs (Intel Xeon).", "Together these used 57 vCPU-minutes."]}}